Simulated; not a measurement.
{"formula": "NiRhF6", "space_group": "P312", "property": "band gap and magnetic moments under pressure", "method": {"name": "r²SCAN+U (U = 2.4 eV on Ni), from cells of slightly less and more volume with the shape and atoms relaxed, at 0 K", "program": "dft", "known_error": "In our tests of r²SCAN on nine mostly stiff crystals without moments, the gap's dE/d ln V was on average 1.0 eV from the measured one and its dE/dP 7 meV per GPa, though a soft crystal's error per GPa can be many times that, and those tests say nothing of a magnet's slopes."}, "notes": ["The remaining notes are on the crystal's structure and ground state.", "r²SCAN+U can choose the wrong magnetic order, or give one to a crystal that really has none."], "caution": "Some of these results are doubtful; see the notes after them.", "values": {"gap_slope_with_pressure_meV_per_GPa": -0.4, "gap_slope_with_log_volume_eV": 0.03, "least_direct_gap_slope_with_log_volume_eV": 0.03, "log_moment_slope_with_log_volume": 0.0, "hydrostatic_bulk_modulus_GPa": 81.9}, "structure": {"cell": {"a": 4.813, "c": 4.571}, "sites": [["Ni", "1a", 0, 0, 0], ["Rh", "1d", "1/3", "2/3", 0.5], ["F", "6l", 0.0095, 0.3442, 0.2526]], "relaxed_in": "r²SCAN+U (U = 2.4 eV on Ni)", "starting_structure": "a calculated one from the Alexandria database"}, "ground_state": {"method": "r²SCAN+U", "program": "dft", "energy_above_hull_meV_per_atom": 15, "band_gap_eV": 0.35, "magnetic_order": "ferromagnetic"}, "notes_on_the_results": {"notes": ["With 1% less and more volume (steps of 0.01 in ln V), and the shape and atoms relaxed, in the same magnetic order, the pressure changes by +0.84 and −0.80 GPa, which is a bulk modulus of 81.9 GPa. Each 1% of volume changes a by 0.40% and c by 0.20%.", "The r²SCAN+U gap changes by 0 meV when squeezed and by 0 meV when stretched, so dE/d ln V is 0.03 eV and dE/dP is −0.4 meV per GPa.", "The gap stays direct, so the least direct gap has nearly the same slope.", "The integral of the spin density's size, which is 0.38 μB per atom, changes by 0.00% when squeezed and by 0.00% when stretched, so d ln m/d ln V is 0.00. The net moment doesn't change.", "A slope of under 1 eV in the volume is within the method's error, so even its sign is unsure.", "The remaining notes are on the crystal's structure and ground state.", "The crystal lies 15 meV per atom above another structure of this formula, one from the Materials Project in space group R-3.", "The crystal has moments on Rh, which has no U, and in our tests on such compounds the gap in r²SCAN+U was typically a third of HSE06's.", "The ground state leaves out spin–orbit coupling, which is strong on Rh, and can change or remove the moments, and with them the order and any gap."]}, "run_times": {"this_property": ["r²SCAN+U relaxation in a fixed cell, 5 runs (8 atoms, 8×8×8 k-mesh, spin-polarised): from 9 s to 17 s (both of those: 1 step) on 16 vCPUs (AMD EPYC), summing to 70 s.", "r²SCAN+U single point with band energies, 3 runs (8 atoms, 8×8×8 k-mesh, bands at 50 k-points, spin-polarised): 24 to 25 s each on 4 vCPUs (AMD EPYC), summing to 73 s.", "Together these used 24 vCPU-minutes."]}}